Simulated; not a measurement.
{"formula": "Ti4Ta2In3C3", "space_group": "C2/c", "property": "relaxed structure and formation energy", "method": {"name": "r²SCAN", "program": "dft", "known_error": "On alloys and other crystals with few anions or none in our tests, it missed measured formation enthalpies by 0.05 eV per atom and volumes by 1.5% on average. Its competing phases and elements may have used any of our builds. Put on one zero, their energies agreed within 0.13 meV per atom in nine of ten, but about one magnetic run in fifty ended in another state."}, "notes": ["A learned potential took the relaxation's first steps, and DFT finished it. No distortion of lower symmetry was looked for, except any that an order of spins or orbitals brings, so the crystal may be unstable against one.", "The values with spin–orbit coupling rest on a further run, with no atom moved. All the others leave it out.", "The hull is built from a list of measured and predicted phases of these elements, in the same method. Most of those were relaxed by a learned potential and then loosely by DFT, which in a few left the potential's cell as it was.", "In our tests the cohesive energies of 22 transition metals missed by 0.4 eV per atom on average, and a compound carries its elements' errors in proportion.", "The states at the Fermi level are averaged over about 0.1 eV.", "A label such as Ti1 counts that element's sites, in the structure's order.", "The formation energy is relative to ω-Ti (lower in r²SCAN than its usual form), bcc Ta, tetragonal In and graphite.", "Our list of phases has no other structure of this formula, so none was compared."], "values": {"formation_energy_eV_per_atom": -0.715, "energy_above_hull_meV_per_atom": 0, "cohesive_energy_eV_per_atom": 6.11, "band_gap_eV": 0.0, "states_at_fermi_level_per_eV_per_atom": 0.43, "unenhanced_sommerfeld_coefficient_mJ_per_K2_per_mol_of_atoms": 1.0, "density_g_per_cm3": 8.51, "volume_Å3_per_atom": 15.18, "magnetic_order": "none", "formation_energy_with_spin_orbit_eV_per_atom": -0.716, "band_gap_with_spin_orbit_eV": 0.0, "states_at_fermi_level_with_spin_orbit_per_eV_per_atom": 0.43, "dimensions_of_bonding": 3, "is_polar": false, "nearest_neighbours_Å": {"Ti–C": 2.12, "Ta–C": 2.13, "Ti–In": 3.0}, "neighbours": {"Ti1 and Ti2": "3 C at 2.12 to 2.15 Å, 5 Ti at 2.89 to 3.19 Å, 4 Ta at 2.91 to 3.18 Å and 3 In at 3.00 to 3.01 Å", "Ta": "3 C (1 at 2.13 and 2 at 2.15 Å), 8 Ti at 2.91 to 3.18 Å, 1 Ta at 2.93 Å and 3 In (1 at 3.01 and 2 at 3.02 Å)", "In1 and In2": "4 Ti at 3.00 to 3.01 Å, 2 Ta at 3.01 to 3.02 Å and 6 In at 3.14 to 3.17 Å [anticuboctahedron]", "C1": "2 Ta at 2.13 Å and 4 Ti at 2.15 Å [CTa₂Ti₄ octahedron, angles 85 to 95°]", "C2": "4 Ti (2 at 2.12 and 2 at 2.15 Å) and 2 Ta at 2.15 Å [CTi₄Ta₂ octahedron, angles 85 to 95°]"}, "lowest_mixture_of_other_formulas": [{"formula": "Ti2InC", "space_group": "P6_3/mmc", "share_of_atoms": 0.667, "formation_energy_eV_per_atom": -0.794, "structure_is_from": "the Materials Project"}, {"formula": "Ta2C", "space_group": "P-3m1", "share_of_atoms": 0.25, "formation_energy_eV_per_atom": -0.698, "structure_is_from": "the Materials Project"}, {"formula": "In", "share_of_atoms": 0.083}], "energy_above_that_mixture_meV_per_atom": -11}, "structure": {"cell": {"a": 9.451, "b": 5.456, "c": 14.483, "beta": 102.58}, "sites": [["Ti", "8f", 0.1101, 0.0797, 0.0802], ["Ti", "8f", 0.2214, 0.0854, 0.4197], ["Ta", "8f", 0.0584, 0.415, 0.92], ["In", "4e", 0, 0.9186, 0.25], ["In", "8f", 0.1673, 0.4159, 0.2494], ["C", "4c", 0.25, 0.25, 0], ["C", "8f", 0.0835, 0.2492, 0.5]], "relaxed_in": "r²SCAN", "before_relaxation": {"source": "a calculated one from the Open Quantum Materials Database", "space_group": "C2/c", "cell": {"a": 9.489, "b": 5.478, "c": 14.542, "beta": 102.58}, "sites": [["Ti", "8f", 0.11, 0.0795, 0.08], ["Ti", "8f", 0.2215, 0.0855, 0.42], ["Ta", "8f", 0.0586, 0.415, 0.92], ["In", "4e", 0, 0.9187, 0.25], ["In", "8f", 0.1678, 0.4144, 0.2493], ["C", "4c", 0.25, 0.25, 0], ["C", "8f", 0.0833, 0.2499, 0.5]]}}, "notes_on_the_results": {"notes": ["Through its 3 C, each Ti shares edges with 2 Ti and 1 Ta, and corners with 5 Ti (Ti–C–Ti 94 to 180°) and 4 Ta. Through its 3 C, Ta shares edges with 2 Ti and 1 Ta, and corners with 8 Ti and 1 Ta (Ta–C–Ta 180°). That count leaves out In.", "The relaxed crystal is itself among the listed phases, one from OQMD.", "No lower state came from starting with parallel or opposed spins."]}, "run_times": {"relaxation_and_ground_state": ["The learned potential PET-MAD, first guess at the structure, which DFT may not use (24 atoms): 14 s on 4 vCPUs (Intel Xeon).", "r²SCAN single point, 12 runs: from 10 s (24 atoms, 96 k-points, light settings) to 34 s (48 atoms, 48 k-points, spin-polarised, light settings) on 16 vCPUs, summing to 4.1 min.", "r²SCAN relaxation, 2 runs (24 atoms): 23 s (243 k-points, 3 steps) and 27 s (120 k-points, 5 steps) on 16 vCPUs (AMD EPYC).", "r²SCAN single point with band energies (24 atoms, 147 k-points, bands at 164 k-points): 25 s on 16 vCPUs (AMD EPYC).", "r²SCAN single point with density of states (24 atoms, 54 k-points, 432-point k-mesh for the density of states): 15 s on 16 vCPUs (AMD EPYC).", "r²SCAN+SOC single point with density of states (24 atoms, 54 k-points, 432-point k-mesh for the density of states): 74 s on 16 vCPUs (AMD EPYC).", "Together these used 1.8 vCPU-hours."]}}